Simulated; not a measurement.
{"formula": "CdIn2Br2Cl2", "space_group": "C2/m", "property": "effective masses", "method": {"name": "r²SCAN+rVV10 without spin–orbit coupling or phonons, as the bare bands' conductivity masses, averaged over each edge's carriers at 300 K", "program": "The DFT code and BoltzTraP2 26.3.1", "known_error": "In our tests against HSE06 with spin–orbit coupling, r²SCAN's mean masses were 8% off for the electrons of 12 semiconductors and 13% off for the holes of nine, which were mostly too light."}, "notes": ["A carrier's mass is the harmonic mean over directions.", "The distance to the next band is the least at one k-point, among the states within 0.1 eV of the edge.", "Coordinates of k are in the reciprocal axes of the conventional cell.", "The remaining notes are on the crystal's structure and ground state.", "The gap of a halide in r²SCAN+rVV10 is typically 25 to 35% too narrow, by our tests."], "structure": {"cell": {"a": 14.953, "b": 4.026, "c": 8.267, "beta": 121.36}, "sites": [["Cd", "2a", 0, 0, 0], ["In", "4i", 0.1371, 0, 0.5753], ["Br", "4i", 0.4556, 0, 0.1798], ["Cl", "4i", 0.1965, 0, 0.2832]], "relaxed_in": "r²SCAN+rVV10", "starting_structure": "a calculated one from the Alexandria database"}, "values": {"electron_mass_mₑ": 0.51, "electron_masses_by_direction_mₑ": {"along b": 0.39, "at 2° from a": 0.46, "at 2° from the normal to the ab plane": 0.9}, "electron_mass_within_layers_mₑ": 0.52, "electron_density_of_states_mass_mₑ": 0.85, "effective_density_of_conduction_states_at_300_K_per_cm3": 2e+19, "conduction_bottom_at": "near k = (0, 0.35, 0)", "distance_to_the_next_conduction_band_eV": 1.0, "hole_mass_mₑ": 1.5, "hole_masses_by_direction_mₑ": {"at 2° from a": 0.78, "along b": 1.4, "at 2° from the normal to the ab plane": 10}, "hole_mass_within_layers_mₑ": 2.1, "hole_density_of_states_mass_mₑ": 4.2, "effective_density_of_valence_states_at_300_K_per_cm3": 2.2e+20, "valence_top_at": "near k = (0.03, 0.29, 0.08)", "distance_to_the_next_valence_band_eV": 0.32}, "ground_state": {"method": "r²SCAN+rVV10", "program": "dft", "energy_above_hull_meV_per_atom": 36, "magnetic_order": "none"}, "run_times": {"this_property": ["r²SCAN+rVV10 single point with band energies, 2 runs (7 atoms, 48 k-points): 5 s (bands at 2 k-points) and 17 s (bands at 72 k-points) on 4 vCPUs (Intel Xeon).", "r²SCAN+rVV10 single point with band energies, 4 runs (7 atoms, 48 k-points): from 7 s (bands at 287 k-points) to 9 s (bands at 320 k-points) on 16 vCPUs (Intel Xeon), summing to 31 s.", "BoltzTraP2, band interpolation and Boltzmann transport (7 atoms, 3 bands, 577 irreducible k-points): 6 s on 4 vCPUs (Intel Xeon).", "Together these used 10 vCPU-minutes."]}}